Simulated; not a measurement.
{"step": "HBr* → Br* + H*", "face": "β-Mo₂N(001)", "about": "Part of a network of reactions for the thermal atomic layer deposition of Mo2N on itself. The slab was cut from the crystal at rev-vdW-DF2's lattice (a = 4.244, c = 7.987 Å), and is 10.3 Å thick, with its lowest 67% of atoms held and Mo and N outermost. In rev-vdW-DF2 it had the lowest surface energy of 12 endings with the film's own formula, of 8 low-index faces that aren't polar, each in its smallest cell. In rev-vdW-DF2's tests of this slab with Cl, CO and an adatom, a finer k-mesh than the energies' moved an energy of adsorption by up to 0.03 eV (1.3%), a wider cell (where the site was the same) by 0.01 eV (0.4%), and more held layers by 0.01 eV (0.6%), where the percentages are of those energies' mean size. In rev-vdW-DF2 3.5% of the bulk crystal's phonon modes are imaginary, down to 125i cm⁻¹, so it may distort, though this slab didn't. By that functional's static energies this ending would take up more N wherever the film is stable, so a lone fragment here binds to a face that would probably be partly covered. Vibrations are taken on a rigid slab, so by the reduced mass the stretch of a bond to one of its N, other than H's, can be a quarter or more too low. The film is taken to be this form of the crystal, though it may grow in another, or be amorphous.", "method": "Plane-wave PAW DFT in our DFT code. rev-vdW-DF2 made the structures and vibrations, from starts that learned potentials proposed, and r²SCAN+rVV10, optB88-vdW and RPBE are single points on those structures. optB88-vdW is close kin to rev-vdW-DF2, so their agreement shows little, and RPBE has no dispersion, so it binds large fragments too weakly. A star marks what is adsorbed. Each fragment is alone in its cell on a clean face, where a film that grows is crowded and rough. Energies are electronic, with no zero-point energy unless they say so. The slab is Mo72N36, with its lowest 72 atoms held, in a cell of 1.08 nm² by 27.5 Å, with a dipole correction. Its k-mesh is 2×2 shifted for structures and 3×3 shifted for energies, which are extrapolated from a Gaussian smearing of 0.2 eV. Each energy had a search for lower electronic states. rev-vdW-DF2's also tested for a magnet, and the other methods have spin only where it found one. Wavenumbers are with the slab held still, so by the reduced mass the stretch of a bond to one of its atoms is too low, by up to about half where that atom is much the lighter. Reactants and products are each at their lowest found, and apart, from runs that aren't among those timed here. Free molecules and solids were relaxed in rev-vdW-DF2 too, in cells and meshes of their own, and each method has one cutoff for them and the slab. Atoms count as bonded within 1.22 times the sum of their covalent radii plus 0.1 Å, and hollows of different stacking aren't told apart.", "search": "The learned potential PET-MAD began 18 scans and 40 guesses with the bonds half made, and refined the lowest, which it also tried at 24 other places. Another learned potential climbed from 32 copies of the lowest tops. DFT tried 2 of the lowest paths, and a lower one may exist. Moves between sites and conformers are taken to be faster than the step. One calculator jumped between all these structures, which is the likely cause of any warning on its trajectory's energy.", "known_errors": ["Against 15 barriers of small molecules on Ru, Rh, Ir and NiAl, derived from measurements (three are those of functionals that match molecular beams, one of them RPBE), the mean absolute error was 0.41 eV (46% of the mean size) in rev-vdW-DF2, 0.50 (55%) in r²SCAN+rVV10, 0.35 (39%) in optB88-vdW and 0.16 (18%) in RPBE. On average rev-vdW-DF2 put the 7 from the gas 0.56 eV (77%) too low, the 5 splittings on the surface 0.29 eV (31%) too low and the 3 recombinations 0.28 eV (22%) too high. In rev-vdW-DF2, 29 differences between them of over 0.2 eV (0.87 on average) were 58% off, and 86% had the right sign. So rev-vdW-DF2 missed our pass mark (0.2 eV and 25%, with differences under 50% off and 85% right in sign). RPBE met it. Trends between faces are barely tested. No measured case had a halogen, a precursor or a large ligand, or was on Mo or a silicide.", "A random 162 steps were searched again on PET-MAD alone, about three times as hard and from another seed. In rev-vdW-DF2 its top was over 0.1 eV lower (about 14% of a typical barrier) in 24, and that much higher in 11. Only 10 of the lower ones were converged saddles that lead to the products, and those were at most 0.5 eV lower.", "As a test of the program alone, VASP made r²SCAN+rVV10 single points on the same structures for 1099 steps of smaller fragments without spin. Its barriers differed from our DFT code's by a mean 0.004 eV (0.6% of their mean size), and by at most 0.03."], "outcome": "The top is a saddle that was converged on DFT's forces, with a negative curvature along its mode. DFT relaxations from its two sides gave the structures before and after it. Those could stop at 0.05 eV/Å, so either may be a shelf and no true minimum. The saddle's mode hardly changes the reacting Br–H distance, so it's mainly another motion, such as a turn, a slide or an approach to the slab.", "top_above_the_reactants_eV": {"rev-vdW-DF2": 0.03, "r²SCAN+rVV10": 0.02, "optB88-vdW": 0.03, "RPBE": 0.05, "range": "0.03 eV, of values near zero (0.01 eV without RPBE)"}, "top_above_the_free_molecule_eV": {"rev-vdW-DF2": -0.53, "r²SCAN+rVV10": -0.6, "optB88-vdW": -0.55, "RPBE": 0.0, "range": "0.60 eV, 143% of their mean size (0.07 eV without RPBE)", "signs": "too near zero to tell"}, "reaction_energy_eV": {"rev-vdW-DF2": -2.21, "r²SCAN+rVV10": -2.33, "optB88-vdW": -2.15, "RPBE": -1.94, "range": "0.39 eV, 18% of their mean size (0.18 eV without RPBE)", "signs": "agree"}, "rates": {"about": "By transition-state theory, at kT/h over the highest in free energy of the top and the two sides, with no tunnelling, diffusion or count of equivalent paths. Where two fragments meet, a constant is per site, and is to be multiplied by both coverages. The adsorbate's atoms vibrate harmonically on a rigid slab, with imaginary modes and those under 50 cm⁻¹ raised to that, which understates the entropy of what is loosely bound.", "°C": [200, 300, 400], "forward": {"rev-vdW-DF2_zero_point_change_to_the_top_eV": -0.03, "rev-vdW-DF2_prefactor_over_the_top_at_300_°C_per_s": "3.7e+12", "log10_rate_constant_per_s": {"rev-vdW-DF2": [12.5, 12.6, 12.6], "r²SCAN+rVV10": [12.6, 12.6, 12.6], "optB88-vdW": [12.5, 12.5, 12.6], "RPBE": [12.3, 12.4, 12.4], "range": [0.3, 0.2, 0.2], "range_without_RPBE": [0.1, 0.1, 0.0]}}, "backward": {"rev-vdW-DF2_zero_point_change_to_the_top_eV": 0.02, "rev-vdW-DF2_prefactor_over_the_top_at_300_°C_per_s": "9.3e+12", "log10_rate_constant_per_s": {"rev-vdW-DF2": [-11.2, -6.9, -3.9], "r²SCAN+rVV10": [-12.4, -7.9, -4.8], "optB88-vdW": [-10.6, -6.4, -3.5], "RPBE": [-8.5, -4.7, -2.0], "range": [3.9, 3.2, 2.8], "range_without_RPBE": [1.8, 1.5, 1.3]}}, "from_the_gas": {"about": "Of an ideal gas that is trapped at every collision, and then either leaves or takes this step, on 15 sites a nm².", "collisions_per_site_and_s_at_10_Pa": [9000.0, 8200.0, 7500.0], "log10_chance_per_collision": {"rev-vdW-DF2": [0.0, 0.0, 0.0], "r²SCAN+rVV10": [0.0, 0.0, 0.0], "optB88-vdW": [0.0, 0.0, 0.0], "RPBE": [-2.2, -2.1, -2.0], "range": [2.2, 2.1, 2.0], "range_without_RPBE": [0.0, 0.0, 0.0]}}}, "in_rev-vdW-DF2": {"apart": {"HBr*": "Br to 1 Mo", "Br*": "Br to 4 Mo", "H*": "H to 4 Mo"}, "along_the_path": {"before": {"eV_against_the_top_on_the_structures_mesh": -0.03, "parting_Br1–H2_Å": 1.47, "bonded": "Br to 1 Mo"}, "top": {"eV_against_the_top_on_the_structures_mesh": 0.0, "parting_Br1–H2_Å": 1.47, "bonded": "Br to 1 Mo"}, "after": {"eV_against_the_top_on_the_structures_mesh": -2.2, "parting_Br1–H2_Å": 4.58, "bonded": "Br to 4 Mo; H to 3 Mo"}}, "at_the_top": {"bonds_to_the_slab_Å": {"Br1–Mo(s)": [2.77]}, "own_bonds_Å": {"Br1–H2": 1.47}, "bader_charge_e": -0.03, "bader_charges_e": {"Br1": -0.15, "H2": 0.12}, "work_function_eV": {"clean": 4.15, "with_it": 3.92}, "d_band_centre_of_the_bonded_atoms_when_clean_eV": -0.35, "largest_move_of_a_slab_atom_Å": 0.06, "wavenumbers_cm-1": "55i 50 92 140 194 2104", "structure_Å": "Br1 0.00 0.00 2.52; H2 0.96 -1.10 2.45; Mo(s) -0.22 0.19 -0.24"}}, "notes": ["No barrier was sought between the gas and its adsorbed state."], "run_times": ["a search for a fragment's poses with the learned potential PET-MAD (110 atoms): 328 s on 16 vCPUs (Intel Xeon).", "a search for a step's saddles with the learned potential PET-MAD (110 atoms): 1,981 s on 16 vCPUs (Intel Xeon).", "rev-vdW-DF2 search for a saddle and its ends in our DFT code, with the learned potential PET-MAD choosing the steps, 2 runs (110 atoms): 226 to 2,655 s each on 16 vCPUs (Intel Xeon).", "rev-vdW-DF2 relaxation of a slab in our DFT code (108 atoms): 56 s on 16 vCPUs (AMD EPYC).", "rev-vdW-DF2 single point on a slab in our DFT code, with a search for lower electronic states, 3 runs (108 to 110 atoms): 31 to 1,487 s each on 16 vCPUs (AMD EPYC, Intel Xeon).", "r²SCAN+rVV10 single point on a slab in our DFT code, with a search for lower electronic states, 2 runs (108 to 110 atoms): 218 to 227 s each on 16 vCPUs (AMD EPYC).", "optB88-vdW single point on a slab in our DFT code, with a search for lower electronic states, 2 runs (108 to 110 atoms): 95 to 217 s each on 16 vCPUs (Intel Xeon).", "RPBE single point on a slab in our DFT code, with a search for lower electronic states, 2 runs (108 to 110 atoms): 60 to 122 s each on 16 vCPUs (AMD EPYC, Intel Xeon).", "searches for saddles and their ends with a learned potential, and not DFT (110 atoms): 33 s on one shared H100.", "rev-vdW-DF2 force constants of an adsorbate by finite differences in our DFT code (110 atoms): 742 s on 16 vCPUs (Intel Xeon)."]}